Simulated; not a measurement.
{"formula": "Hg3PaS2Cl6", "space_group": "C2/m", "property": "Bader charges", "method": {"name": "r²SCAN+rVV10, with Bader's analysis of the density", "program": "our DFT code", "known_error": "In our tests on over 100 crystals, our DFT code's and VASP's mean charges of an element differed by 0.01 e in the median, and by about 0.3 e at most, in perchlorates, where our DFT code's match a calculation with all the electrons."}, "notes": ["A Bader charge is not an oxidation state: in a salt it's usually smaller, and in an alloy it also counts how the atoms share the space.", "Our own script averages the atoms' charges, and gives any maximum of the density on a bond between two like atoms of a non-metal or metalloid to those atoms.", "Electrons between the atoms, as in an electride, count as an atom's unless the density has a maximum there.", "The values leave out spin–orbit coupling.", "The remaining notes are on the crystal's structure and ground state.", "Few compounds of Pa have been made, so a missing competing phase is likelier than usual.", "A partly filled 5f shell has several states in r²SCAN, and a calculation can end in one that is up to 0.1 eV per atom above the lowest, with another gap and another ranking of the magnetic orders.", "r²SCAN+rVV10 can give a metal moments that are too large, or that the real one lacks, and can choose the wrong order."], "caution": "The crystal's structure or ground state is in some doubt; see the notes after the results.", "values": {"mean_charges_e": {"Hg": 0.7, "Pa": 2.5, "S": -0.4, "Cl": -0.64}, "mean_basin_volumes_Å3": {"Hg": 24.8, "Pa": 19.1, "S": 25.4, "Cl": 30.5}}, "structure": {"cell": {"a": 14.992, "b": 7.505, "c": 6.471, "beta": 114.77}, "sites": [["Hg", "2a", 0, 0, 0], ["Hg", "4e", 0.25, 0.25, 0], ["Pa", "2d", 0, 0.5, 0.5], ["S", "4i", 0.1757, 0, 0.1075], ["Cl", "4i", 0.4049, 0, 0.0465], ["Cl", "8j", 0.1153, 0.2463, 0.4756]], "relaxed_in": "r²SCAN+rVV10", "starting_structure": "a calculated one from the Alexandria database"}, "ground_state": {"method": "r²SCAN+rVV10", "program": "our DFT code", "energy_above_hull_meV_per_atom": 55, "magnetic_order": "ferromagnetic", "kind_of_order_is_decided_in_this_method": false}, "notes_on_the_results": {"notes": ["The remaining notes are on the crystal's structure and ground state.", "The crystal's relaxation moved far from the starting structure.", "The crystal's strongest bonds, judged by their lengths, formed layers before its relaxation, and now form a three-dimensional network.", "The ground state's moments on protactinium are the spins alone, without the orbital moments that spin–orbit coupling brings. The real moments on protactinium, and their order, may be quite different, or they may vanish.", "The magnetic order is undecided, since the lowest states are too close to rank with confidence.", "The ground state's Fermi level lies about 0.3 eV above a gap of about 2.1 eV, with 1 electron between them for every 12 atoms. r²SCAN puts the filled 5f levels of protactinium too high and the empty ones too low, which can close a gap, and then makes its magnetic order unreliable. Such salts are usually insulators, so the real crystal may well have a gap."]}, "run_times": {"this_property": ["Our DFT code, r²SCAN+rVV10 single point with Bader charges (12 atoms, 384 k-points, spin-polarised): 77 s on 16 vCPUs (Intel Xeon)."]}}